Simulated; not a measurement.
{"formula": "Y5SnBi4", "space_group": "I4/m", "property": "orbital make-up of the electronic states", "method": {"name": "r²SCAN+rVV10, with Löwdin's projections of the states", "program": "our DFT code", "known_error": "In our tests on 61 crystals, our DFT code and VASP agreed within 0.05 eV on a centre and 1 point on a share nine times in ten, but another choice of orbitals often changes a share by 10 to 60% of itself, and typically moves a centre by 0.1 eV, or by 0.3 for an early metal's d and 0.7 for a metal's p."}, "notes": ["Our DFT code projects the states on free atoms' orbitals, made orthogonal by Löwdin's method, and our own script averages over energy, so counts and shares are approximate.", "A shell's centre is the mean energy of the middle 80% of its filled states, over all its element's atoms, and its marks are the means around their 10% and 90% points. Its count includes its share of the bonds, so a formally empty shell has one too.", "Energies are from the Fermi level, and states are counted down to −17 eV. A shell may have gaps between its marks, so its centre is a mean and needn't be a level. Weight in a distant band can pull a mark far out, and the centre too.", "Densities of states are of both spins, and are converged to about 5%, except beside narrow peaks and in dips. Those at the Fermi level are averaged over about 0.1 eV, so beside a steep edge they take in its tail.", "The rest of the states lies in shells that aren't named, such as most elements' outer s, or in no orbital, as between the atoms. Most metals' empty p shells aren't projected on, so their neighbours' counts and shares take in part of that weight.", "The d shell of Y is wide enough to take in part of the neighbours' states, so its weight in the filled states and at the Fermi level can be too high.", "These states are calculated without spin–orbit coupling, which would split Bi 6p and Sn 5p."], "values": {"filled_shells": {"Y 4d": {"electrons_per_atom": 1.9, "centre_eV": null, "lower_mark_eV": null, "upper_mark_eV": -0.5}, "Sn 5s": {"electrons_per_atom": 1.4, "centre_eV": -6.72, "lower_mark_eV": -6.8, "upper_mark_eV": -5.4}, "Sn 5p": {"electrons_per_atom": 3.2, "centre_eV": -1.08, "lower_mark_eV": -2.9, "upper_mark_eV": -0.2}, "Bi 6s": {"electrons_per_atom": 1.6, "centre_eV": -10.44, "lower_mark_eV": -10.8, "upper_mark_eV": -9.9}, "Bi 6p": {"electrons_per_atom": 3.8, "centre_eV": -1.9, "lower_mark_eV": -3.2, "upper_mark_eV": -0.8}}, "states_at_the_fermi_level_per_eV_per_atom": 0.3, "mean_states_per_eV_per_atom_in_ranges_from_the_fermi_level": {"−1.5 to 0 eV": 0.92, "−0.3 to 0 eV": 0.46, "0 to 0.3 eV": 0.19, "0 to 1.5 eV": 0.19}, "shares_at_the_fermi_level_percent": {"Y 4d": 39, "Bi 6p": 31, "Sn 5p": 28, "the rest": 2}, "states_at_the_fermi_level_per_eV_per_atom_of_its_element": {"Y 4d": 0.23, "Sn 5s": 0.003, "Sn 5p": 0.83, "Bi 6s": 0.002, "Bi 6p": 0.23}}, "structure": {"cell": {"a": 9.922, "c": 6.272}, "sites": [["Y", "2a", 0, 0, 0], ["Y", "8h", 0.2038, 0.4005, 0], ["Sn", "2b", 0, 0, 0.5], ["Bi", "8h", 0.0982, 0.6993, 0]], "relaxed_in": "r²SCAN+rVV10", "starting_structure": "a calculated one from the Alexandria database"}, "ground_state": {"method": "r²SCAN+rVV10", "program": "our DFT code", "energy_above_hull_meV_per_atom": 47, "magnetic_order": "none"}, "notes_on_the_results": {"notes": ["Part of Y 4d lies far down, among the s bands, which pull its lower mark down to −7.1 eV, and can pull its centre too, which comes out at −1.79 eV, so neither is given as a value.", "Within 1.5 eV of the Fermi level the density of states, per eV and atom and averaged over about 0.1 eV, is highest (1.47) at −1.45 eV. It stays above half of that from −1.93 to −0.63 eV, which reaches beyond those 1.5 eV. Within 1.5 eV of the Fermi level it is lowest (0.13) at +0.45 eV.", "The remaining notes are on the crystal's structure and ground state.", "Spin–orbit coupling takes the ground state's density of states at the Fermi level from 0.30 to 0.24 per eV per atom."]}, "run_times": {"this_property": ["Our DFT code, r²SCAN+rVV10 single point with density of states (10 atoms, 7×7×7 k-mesh, 13×13×13 k-mesh for the density of states): 42 s on 16 vCPUs (AMD EPYC)."]}}